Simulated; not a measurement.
{"formula": "Ta2Mn", "space_group": "Cmcm", "property": "plasma frequency and Fermi velocity", "method": {"name": "r²SCAN", "program": "The DFT code and BoltzTraP2 26.3.1", "known_error": "In our tests on 28 metals, its plasma frequencies missed the measured ones by 13% in the median and were mostly too high, most of all in the magnets Fe and FeSn, at 1.7 and 2.6 times the measured."}, "notes": ["BoltzTraP2 interpolated the bands from 2584 irreducible k-points. The sums over the Fermi surface are at 300 K, without spin–orbit coupling. The plasma frequency is Drude's, unscreened. All electrons are taken to have one mean free path λ, which isn't calculated. Correlations that make electrons heavier are left out."], "caution": "The crystal's structure or ground state is in some doubt; see the notes after the results.", "values": {"plasma_frequency_eV": 4.87, "rms_fermi_velocity_1e5_m_per_s": 5.79, "resistivity_times_mean_free_path_1e-16_ohm_m2": 12.6, "lowest_plasma_frequency_eV": 3.53, "highest_plasma_frequency_eV": 5.53, "resistivity_times_mean_free_path_along_best_axis_1e-16_ohm_m2": 9.87, "resistivity_times_mean_free_path_along_worst_axis_1e-16_ohm_m2": 22.2}, "structure": {"cell": {"a": 3.123, "b": 13.391, "c": 4.436}, "sites": [["Ta", "4c", 0, 0.0764, 0.25], ["Ta", "4c", 0, 0.7587, 0.25], ["Mn", "4c", 0, 0.4195, 0.25]], "relaxed_in": "r²SCAN", "starting_structure": "a calculated one from the Alexandria database"}, "ground_state": {"method": "r²SCAN", "program": "dft", "energy_above_hull_meV_per_atom": 59, "magnetic_order": "none"}, "notes_on_the_results": {"notes": ["The plasma frequency is 5.53 eV along c, 5.30 along a and 3.53 along b, with a root mean square of 4.87. On their own k-mesh, these sums have 0.42 states per eV and atom at the Fermi level.", "The resistivity times λ is 9.87 × 10⁻¹⁶ Ω m² along c, 10.8 along a and 22.2 along b, with a harmonic mean of 12.6.", "The remaining notes are on the crystal's structure and ground state.", "Another structure of this formula, one from Alexandria in space group I4/mmm, lies 41 meV per atom below the crystal."]}, "run_times": {"this_property": ["r²SCAN single point with band energies, 4 runs (6 atoms, 560 k-points): from 20 s to 35 s (both of those: bands at 320 k-points) on 4 vCPUs (Intel Xeon), summing to 1.7 min.", "r²SCAN single point with band energies, 4 runs (6 atoms, 560 k-points): from 5 s (bands at 375 k-points) to 12 s (bands at 1,292 k-points) on 16 vCPUs, summing to 33 s.", "BoltzTraP2, band interpolation and Boltzmann transport, 4 runs (6 atoms, 6 bands): from 7 s (156 irreducible k-points) to 37 s (2,584 irreducible k-points) on 4 vCPUs (Intel Xeon), summing to 60 s.", "Together these used 20 vCPU-minutes."]}}